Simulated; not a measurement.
{"film": "amorphous In–Ga oxide (In:Ga = 1:1)", "defect": "one added F", "series": "Added F atoms in amorphous In–Ga oxide (In:Ga = 1:1), from site to site", "method": "Plane-wave PAW DFT in our DFT code, at the one k-point (¼, ¼, ¼) and at the film's own fixed lattice. r²SCAN found the structures, with the middle of a smooth cutoff at 330 eV in the searches and then at 540 eV. HSE06, DD-PBE0 and HISS are single points at those structures, at 510 eV. DD-PBE0 has 1/ε∞ = 0.275 of exact exchange, by the film's calculated ε∞, and HISS is a double range-separated hybrid. An even number of electrons was relaxed without spin, and then tested for a lower magnetic state in r²SCAN, but not in the hybrids. \"HSE06, relaxed\" is no single point, but has each structure converged again in HSE06. At each charge DFT relaxed starting structures about the site. Where a first round of those gave a form of the wanted sort, with an even number of electrons, a learned potential proposed more. The lowest form of that sort was taken, which needn't be the lowest in the cell. Where hops were searched, it then settled, step by step, into any lower minimum that it reaches with its charge kept, either over less than 0.2 eV or, if that minimum is no hop away, by a way no higher than its lowest hop. The film wasn't annealed about it. Only the ion F⁻ was searched, between the film's atoms or in the place of an O that it pushes out. The first starts lay within about 3.5 Å of the chosen O, and were followed wherever they relaxed to. A formation energy has the Fermi level at the same method's conduction edge, counts F from ½F₂ at rest, and has Kumagai and Oba's correction for a charge's images. The edges are from a 2×2×2 mesh through Γ. Electrons that spread over more than a quarter of the atoms are the band's, and give no value. Atoms' charges and spins, lengths and harmonic wavenumbers are r²SCAN's, the last with all but the defect's own atoms held. A free energy adds the ideal gases, those atoms' modes and an O₂'s spin states, less the chosen O's three modes for each O of the film that those atoms include or replace, and no other change in the film's vibrations or edges. To see whether the glass itself had relaxed, each of r²SCAN's forms was undone and relaxed, which can miss a gain. A form one hop away wasn't, and may include one. It's the end of a hop that was recorded, and others may end lower. In, Ga and Zn count as bonded to O, F or N within 2.65, 2.35 and 2.5 Å, and to Cl within 0.35 more. Two anions are bonded within 2.1 Å, or 2.3 with Cl. A metal's count of O leaves out an added O₂. Its bond to O is broken or made if it passes that length by 0.15 Å on both sides. Coordinates are in Å from the middle of the defect's anions, or from the O that has most of a lone hole, as are a form's distances to the chosen site and to other forms. The film's change leaves out any atom that is added or taken out, with its bonds.", "film's_making": "The film is modelled by 8 cubic, periodic and stoichiometric cells of 180 atoms, with no surface and no hydrogen of their own. A learned potential cooled each from a melt, at 10 K/ps from 1,900 to 700 K, at no pressure. r²SCAN relaxed the cells to zero pressure, though a cube keeps a shear stress of about 1 GPa, and aged them: it put a vacancy (neutral, and +2) or a proton at each O, or a hydride beside each metal atom, relaxed, undid that and relaxed again, and kept any form that was over 0.04 eV lower with no O–O or metal–metal bond. A wider search can still find lower ones. A sputtered or ALD film isn't made so, and its structure may differ.", "known_errors": "At 30 sites of ten such defects in three compositions, r²SCAN's search was repeated with up to twice the starts and other random shakes. Of their 55 forms, 51 kept their energy within 0.05 eV. The other four differed by 0.3 to 0.5 eV (20 to 35% of r²SCAN's mean gap), two each way, so a search can miss a lower form. In cells four times as large, relaxed again in r²SCAN at the lower cutoff and with no new search, 55 formation energies moved by 0.13 eV, and 39 levels by 0.12 (root mean squares; both about 9% of that gap). Those of charged added O, of two holes and of two trapped electrons moved by up to 0.5. At the same structures, 16 r²SCAN levels differed in VASP by 0.04 eV, and 47 formation energies by 0.08 (root mean squares; 3 and 6% of that gap).", "lab_check": "No energy or level of this defect in an amorphous film was compared with a measurement, so those and their trends with composition are unchecked. In crystals, the enthalpies of making ZnF₂ and GaF₃ from their metals' oxides and F₂, with O₂ given off, were compared with measured ones, at 298 K and with r²SCAN's harmonic modes. HSE06's were 2.5% off (0.05 eV for each F; a root mean square), within our bar of 0.2 eV, r²SCAN's and DD-PBE0's 3%, and HISS's 6%. HSE06's gap of amorphous InGaZnO₄ is 21% under measured ones, and DD-PBE0's and HISS's are 8 to 9% over.", "cell": {"atoms": "In36 Ga36 O108", "side_Å": 13.14, "film's_density_g/cm³": 6.02}, "site": "cell 1, site 140, an O that was chosen at random, apart from its cell's others", "cell's_gap_eV": {"r²SCAN": 1.6, "HSE06": 2.63, "DD-PBE0": 3.58, "HISS": 3.61, "HSE06, relaxed": 2.66}, "calculated_static_permittivity_in_the_correction": 12.9, "charges": [{"charge": "−1", "starting_structures": "54", "it_is": "a fluoride ion", "its_anions": [{"atom": "F", "its_metals_(and_how_many_O_each_has)": "In at 2.17 Å (5 O), In at 2.18 Å (6 O), In at 2.24 Å (5 O)", "Bader_charge_e": -0.8}], "from_the_chosen_site_Å": 4.59, "film's_change": {"furthest_move": "O by 1.19 Å", "move_over_0.5_Å": "4 O", "bonds_broken": "2 In–O and 1 Ga–O", "bonds_made": "1 In–O and 1 Ga–O"}, "atoms_within_3.5_Å_xyz": "F 0.00 0.00 0.00; In 0.21 0.13 -2.16; In -1.79 0.90 0.85; In 2.17 0.03 0.57; O -1.67 0.89 -1.65; O 1.08 0.23 2.39; O 1.40 -2.00 1.00; O 2.04 -0.81 -1.54; Ga 0.17 -1.45 2.31; O -1.60 -1.02 2.01; O -0.52 2.64 0.74; O -0.63 -1.89 -1.96; O 2.39 1.87 -0.26; In 1.15 -2.84 -0.96; In 0.52 2.23 2.61; In -2.82 -0.87 -1.88", "its_own_atoms'_wavenumbers_cm⁻¹": [410, 387, 201], "formation_energy_eV": {"r²SCAN": -2.93, "HSE06": -2.94, "DD-PBE0": -3.4, "HISS": -3.72, "HSE06, relaxed": -2.98}, "of_which_the_images'_correction_in_r²SCAN_eV": 0.11, "to_add_for_a_free_energy_eV": {"against": "1 bar of F₂", "100 °C": 0.34}}], "note_on_the_runs": "A run of rough relaxations has up to four, with the time of all and the steps of the longest.", "run_times": ["rough r²SCAN relaxations of a search, in our DFT code, 17 runs (180 to 181 atoms): 102 to 1,265 s each on 4 vCPUs (AMD EPYC, Intel Xeon).", "relaxations with a learned potential, and not DFT (181 atoms): 6 s on one shared H100.", "r²SCAN relaxation and single point, in our DFT code, 2 runs (180 to 181 atoms): 160 to 441 s each on 8 vCPUs (AMD EPYC, Intel Xeon).", "single points in HSE06, DD-PBE0, HISS, with the search for lower states, in our DFT code (181 atoms): 52 s on one H100.", "HSE06 relaxation and single point, in our DFT code (181 atoms): 25 s on one H100.", "r²SCAN force constants by finite differences, in our DFT code, 2 runs (180 to 181 atoms): 209 to 284 s each on 8 vCPUs (AMD EPYC).", "the molecule F₂ in each method, with its modes, in our DFT code (2 atoms): 213 s on 8 vCPUs (Intel Xeon).", "rough r²SCAN relaxations of a search, in our DFT code (180 atoms): 9 s on one H200.", "r²SCAN relaxation and single point, in our DFT code (180 atoms): 14 s on one H200.", "single points in HSE06, DD-PBE0, HISS, with the search for lower states, in our DFT code (180 atoms): 38 s on one H200.", "HSE06 relaxation and single point, in our DFT code (180 atoms): 20 s on one H200.", "single points in r²SCAN, HSE06, DD-PBE0, HISS, with the search for lower states, in our DFT code (180 atoms): 132 s on one H200.", "single points in HSE06, with the search for lower states, in our DFT code (180 atoms): 41 s on one H200."]}